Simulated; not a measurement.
{"formula": "Zr3Zn3Ga2", "space_group": "Cmcm", "property": "orbital make-up of the electronic states", "method": {"name": "r²SCAN, with Löwdin's projections of the states", "program": "our DFT code", "known_error": "In our tests on 61 crystals, our DFT code and VASP agreed within 0.05 eV on a centre and 1 point on a share nine times in ten, but another choice of orbitals often changes a share by 10 to 60% of itself, and typically moves a centre by 0.1 eV, or by 0.3 for an early metal's d and 0.7 for a metal's p."}, "notes": ["Our DFT code projects the states on free atoms' orbitals, made orthogonal by Löwdin's method, and our own script averages over energy, so counts and shares are approximate.", "A shell's centre is the mean energy of the middle 80% of its filled states, over all its element's atoms, and its marks are the means around their 10% and 90% points. Its count includes its share of the bonds, so a formally empty shell has one too.", "In our tests against measurement (in arXiv:1505.05245 and arXiv:2007.11150), r²SCAN put the d states of Zn and Cd 1.6 to 3.2 eV too high.", "Energies are from the Fermi level, and states are counted down to −17 eV. A shell may have gaps between its marks, so its centre is a mean and needn't be a level. Weight in a distant band can pull a mark far out, and the centre too.", "Densities of states are of both spins, and are converged to about 5%, except beside narrow peaks and in dips. Those at the Fermi level are averaged over about 0.1 eV, so beside a steep edge they take in its tail.", "The rest of the states lies in shells that aren't named, such as most elements' outer s, or in no orbital, as between the atoms. Most metals' empty p shells aren't projected on, so their neighbours' counts and shares take in part of that weight."], "caution": "The crystal's structure or ground state is in some doubt; see the notes after the results.", "values": {"filled_shells": {"Zr 4d": {"electrons_per_atom": 3.3, "centre_eV": -1.54, "lower_mark_eV": -5.4, "upper_mark_eV": -0.2}, "Zn 3d": {"electrons_per_atom": 9.9, "centre_eV": -7.3, "lower_mark_eV": -7.7, "upper_mark_eV": -7.0}, "Ga 4s": {"electrons_per_atom": 1.3, "centre_eV": -6.8, "lower_mark_eV": -9.0, "upper_mark_eV": -2.9}, "Ga 4p": {"electrons_per_atom": 3.0, "centre_eV": -2.61, "lower_mark_eV": -6.5, "upper_mark_eV": -0.7}}, "states_at_the_fermi_level_per_eV_per_atom": 0.57, "mean_states_per_eV_per_atom_in_ranges_from_the_fermi_level": {"−1.5 to 0 eV": 0.78, "−0.3 to 0 eV": 0.79, "0 to 0.3 eV": 0.52, "0 to 1.5 eV": 0.4}, "shares_at_the_fermi_level_percent": {"Zr 4d": 79, "Ga 4p": 10, "Zn 3d": 2, "Ga 4s": 1, "the rest": 10}, "states_at_the_fermi_level_per_eV_per_atom_of_its_element": {"Zr 4d": 1.2, "Zn 3d": 0.024, "Ga 4s": 0.014, "Ga 4p": 0.22}}, "structure": {"cell": {"a": 4.05, "b": 10.098, "c": 13.808}, "sites": [["Zr", "4c", 0, 0.1454, 0.25], ["Zr", "8f", 0, 0.4243, 0.1158], ["Zn", "4c", 0, 0.8658, 0.25], ["Zn", "8f", 0, 0.1128, 0.0368], ["Ga", "8f", 0, 0.2882, 0.6069]], "relaxed_in": "r²SCAN", "starting_structure": "a calculated one from the Alexandria database"}, "ground_state": {"method": "r²SCAN", "program": "our DFT code", "energy_above_hull_meV_per_atom": 55, "magnetic_order": "ferromagnetic"}, "notes_on_the_results": {"notes": ["Within 1.5 eV of the Fermi level the density of states, per eV and atom and averaged over about 0.1 eV, is highest (0.96) at −0.90 eV. It stays above half of that from −1.93 to +0.23 eV, which reaches beyond those 1.5 eV. Within 1.5 eV of the Fermi level it is lowest (0.29) at +0.40 eV.", "The remaining notes are on the crystal's structure and ground state.", "DFT often gives a metal weak moments that the real one lacks, so this one's may not be real."]}, "run_times": {"this_property": ["Our DFT code, r²SCAN single point with density of states (16 atoms, 300 k-points, 1,620-point k-mesh for the density of states, spin-polarised): 1.7 min on 16 vCPUs (AMD EPYC)."]}}